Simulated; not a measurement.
{"formula": "Rb3NaCd2F9", "space_group": "P-3m1", "property": "Bader charges", "method": {"name": "r²SCAN, with Bader's analysis of the density", "program": "our DFT code", "known_error": "In our tests on over 100 crystals, our DFT code's and VASP's mean charges of an element differed by 0.01 e in the median, and by about 0.3 e at most, in perchlorates, where our DFT code's match a calculation with all the electrons."}, "notes": ["A Bader charge is not an oxidation state: in a salt it's usually smaller, and in an alloy it also counts how the atoms share the space.", "Our own script averages the atoms' charges, and gives any maximum of the density on a bond between two like atoms of a non-metal or metalloid to those atoms.", "Electrons between the atoms, as in an electride, count as an atom's unless the density has a maximum there.", "The remaining notes are on the crystal's structure and ground state.", "Without a U, r²SCAN can turn an insulating oxide or halide with moments into a metal.", "r²SCAN can give a metal moments that are too large, or that the real one lacks, and can choose the wrong order."], "caution": "The crystal's structure or ground state is in some doubt; see the notes after the results.", "values": {"mean_charges_e": {"Rb": 0.91, "Na": 0.9, "Cd": 1.57, "F": -0.75}, "mean_basin_volumes_Å3": {"Rb": 25.1, "Na": 7.5, "Cd": 12.9, "F": 15.6}}, "structure": {"cell": {"a": 6.16, "c": 7.585}, "sites": [["Rb", "1a", 0, 0, 0], ["Rb", "2d", "1/3", "2/3", 0.3494], ["Na", "1b", 0, 0, 0.5], ["Cd", "2d", "1/3", "2/3", 0.8325], ["F", "3e", 0.5, 0, 0], ["F", "6i", 0.1682, 0.8318, 0.6745]], "relaxed_in": "r²SCAN", "starting_structure": "a calculated one from the Alexandria database"}, "ground_state": {"method": "r²SCAN", "program": "our DFT code", "energy_above_hull_meV_per_atom": 0, "magnetic_order": "ferromagnetic", "kind_of_order_is_decided_in_this_method": false}, "notes_on_the_results": {"notes": ["The remaining notes are on the crystal's structure and ground state.", "The magnetic order is undecided, since a rougher run with opposed spins, which are slight within the atomic spheres, ended near or below parallel spins and wasn't followed up.", "The ground state's Fermi level lies about 0.2 eV below a gap of about 5.1 eV, with 1 hole between them for every 15 atoms."]}, "run_times": {"this_property": ["Our DFT code, r²SCAN single point with Bader charges (15 atoms, 448 k-points, spin-polarised): 29 s on 16 vCPUs (Intel Xeon)."]}}